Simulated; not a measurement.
{"formula": "Ru2ZrSi", "space_group": "Cmcm", "property": "relaxed structure and formation energy", "method": {"name": "r²SCAN", "program": "dft", "known_error": "On alloys and other crystals with few anions or none in our tests, it missed measured formation enthalpies by 0.05 eV per atom and volumes by 1.5% on average. Its competing phases and elements may have used any of our builds. Put on one zero, their energies agreed within 0.13 meV per atom in nine of ten, but about one magnetic run in fifty ended in another state."}, "notes": ["A learned potential took the relaxation's first steps, and DFT finished it. No distortion of lower symmetry was looked for, except any that an order of spins or orbitals brings, so the crystal may be unstable against one.", "The hull is built from a list of measured and predicted phases of these elements, in the same method. Most of those were relaxed by a learned potential and then loosely by DFT, which in a few left the potential's cell as it was.", "In our tests the cohesive energies of 22 transition metals missed by 0.4 eV per atom on average, and a compound carries its elements' errors in proportion.", "The states at the Fermi level are averaged over about 0.1 eV.", "The formation energy is relative to hcp Ru, ω-Zr (lower in r²SCAN than its usual form) and diamond Si."], "structure": {"cell": {"a": 3.181, "b": 10.338, "c": 7.353}, "sites": [["Ru", "8f", 0, 0.1386, 0.0411], ["Zr", "4c", 0, 0.4575, 0.25], ["Si", "4c", 0, 0.735, 0.25]], "relaxed_in": "r²SCAN", "before_relaxation": {"source": "a calculated one from the Alexandria database", "space_group": "Cmcm", "cell": {"a": 3.204, "b": 10.376, "c": 7.408}, "sites": [["Ru", "8f", 0, 0.138, 0.041], ["Zr", "4c", 0, 0.4569, 0.25], ["Si", "4c", 0, 0.7351, 0.25]]}}, "values": {"formation_energy_eV_per_atom": -0.731, "energy_above_hull_meV_per_atom": 63, "cohesive_energy_eV_per_atom": 6.47, "band_gap_eV": 0.0, "states_at_fermi_level_per_eV_per_atom": 0.55, "unenhanced_sommerfeld_coefficient_mJ_per_K2_per_mol_of_atoms": 1.3, "density_g_per_cm3": 8.83, "volume_Å3_per_atom": 15.11, "magnetic_order": "none", "dimensions_of_bonding": 3, "is_polar": false, "nearest_neighbours_Å": {"Ru–Si": 2.43, "Zr–Si": 2.8}, "neighbours": {"Ru": "3 Si (2 at 2.43 and 1 at 2.51 Å), 4 Zr (2 at 2.85 and 2 at 2.90 Å) and 6 Ru at 2.86 to 3.18 Å", "Zr": "3 Si (2 at 2.80 and 1 at 2.87 Å), 8 Ru (4 at 2.85 and 4 at 2.90 Å) and 2 Zr at 3.18 Å", "Si": "6 Ru (4 at 2.43 and 2 at 2.51 Å) and 3 Zr (2 at 2.80 and 1 at 2.87 Å)"}, "shortest_distances_of_other_pairs_Å": {"Si–Si": 3.18}, "lowest_mixture_of_other_formulas": [{"formula": "Zr3Ru5Si2", "space_group": "P4/mbm", "share_of_atoms": 0.5, "formation_energy_eV_per_atom": -0.8, "structure_is_from": "Alexandria"}, {"formula": "ZrRu4Si2", "space_group": "Pnma", "share_of_atoms": 0.35, "formation_energy_eV_per_atom": -0.696, "structure_is_by_analogy": true}, {"formula": "ZrRuSi", "space_group": "Ima2", "share_of_atoms": 0.15, "formation_energy_eV_per_atom": -0.999, "structure_is_by_analogy": true}], "energy_above_that_mixture_meV_per_atom": 62}, "notes_on_the_results": {"notes": ["The crystal lies 63 meV per atom above another structure of this formula, one from the Materials Project in space group Fm-3m. That structure has a formation energy of −0.794 eV per atom and 14.7 Å³ per atom, and is listed with 4 atoms in its primitive cell. On its own mesh of k-points, that structure's gap is 0.4 eV in r²SCAN (a full calculation, which looks between those k-points, may find it up to 1 eV narrower, or closed).", "The ZrRuSi in the mixture lies 10 meV per atom below a measured form, which is in space group P-62m (COD 1527597).", "No lower state came from starting with parallel or opposed spins."]}, "run_times": {"relaxation_and_ground_state": ["The learned potential PET-MAD, first guess at the structure, which DFT may not use (8 atoms): 11 s on 4 vCPUs (Intel Xeon).", "r²SCAN single point, 9 runs (8 atoms): from 14 s (288 k-points, light settings) to 40 s (288 k-points, spin-polarised, light settings) on 4 vCPUs (Intel Xeon), summing to 4.3 min.", "r²SCAN single point, 2 runs (16 atoms, 144 k-points, spin-polarised, light settings): 7 to 25 s each on 16 vCPUs.", "r²SCAN relaxation (8 atoms, 400 k-points, 7 steps): 20 s on 16 vCPUs (Intel Xeon).", "r²SCAN single point with band energies (8 atoms, 384 k-points, bands at 318 k-points): 10 s on 16 vCPUs (Intel Xeon).", "Together these used 34 vCPU-minutes."]}}